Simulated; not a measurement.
{"formula": "Ag2Ga2TeSe3", "space_group": "C2", "property": "point defect", "of": {"defect": "N on Se's site", "site": ["Se", "2b", 0, 0.2561, 0.5]}, "method": {"name": "DD-RSH-CAM supercell at one k-point, with the atoms held where r²SCAN+rVV10 left them after a search in PBEsol, and corrected for its size", "program": "VASP 6.6.1, with our DFT code for the band gap and the permittivities, and pydefect 0.10.1 for the correction", "known_error": "Four deep acceptors' levels were 0.4 to 1.2 eV deeper than measured."}, "notes": ["The remaining notes are on the crystal's structure and ground state.", "r²SCAN+rVV10 puts Cu's and Ag's filled d levels too high, so such a compound's gap is typically 0.6 to 1.1 eV too narrow, and can close."], "caution": "Some of these results are doubtful; see the notes after them.", "structure": {"cell": {"a": 12.629, "b": 6.01, "c": 6.144, "beta": 117.71}, "sites": [["Ag", "4c", 0.1343, 0, 0.8754], ["Ga", "4c", 0.1276, 0.4748, 0.3867], ["Te", "2a", 0, 0.7146, 0], ["Se", "2b", 0, 0.2561, 0.5], ["Se", "4c", 0.251, 0.2306, 0.286]], "relaxed_in": "r²SCAN+rVV10", "starting_structure": "a calculated one from the Materials Project"}, "values": {"stable_charges": null, "transition_levels": null}, "ground_state": {"method": "r²SCAN+rVV10", "program": "our DFT code", "energy_above_hull_meV_per_atom": 12, "magnetic_order": "none"}, "notes_on_the_results": {"notes": ["Charges from +1 to −1 were calculated, in a supercell of 48 atoms whose images lie 11.1 Å apart. There, at one mean-value k-point, away from Γ, VASP relaxed nine defect structures with PBEsol, and then, with r²SCAN+rVV10, the best at each charge that the defect held. A relaxation stops, often at its first step in the second functional, once it is predicted to gain under 4 meV more in the first or 8 meV in the second, and that gain is counted. One that runs out of steps may have up to 50 meV left. The size correction (after Kumagai and Oba) uses a static permittivity of 10.8 to 11.1 by axis. Of two sites it is on the one that is lowest at a charge of −1, by 0.08 eV in PBEsol. Its other charges were started only there, and on another site its levels may differ.", "VASP then ran DD-RSH-CAM on two of the defect's structures and on the perfect cell, with the atoms held. Those are the states that were stable in r²SCAN or might become so, and the hybrid hasn't tested any other charge. The valence-band top is the perfect cell's highest level, moved by r²SCAN's step from its k-point to the true top, and the gap of 1.8 eV is DD-RSH-CAM's by our DFT code. These values leave out spin–orbit coupling, which narrows the ground state's gap by 0.07 eV. DD-RSH-CAM's share of exact exchange falls from 100% at short range to 12% at long range, which is the inverse of the crystal's electronic permittivity, and is half way between at 0.4 Å.", "Its levels in DD-RSH-CAM aren't settled, since at a charge of 0 a carrier has a wide orbital, which in so small a cell gains up to 0.2 eV too much by exchange with itself.", "Counting from the valence-band top, the study from r²SCAN+rVV10's energies, in HSE06's gap of 1.4 eV, has (0/−1) shallow, about 0.037 eV from the valence-band top by a hydrogen-like model.", "These further numbers aren't settled. By DD-RSH-CAM's own states, at 0 and −1, (0/−1) lies 0.08 eV above the valence-band top. The energy of so spread a hole depends on the cell. At its one k-point, the perfect crystal's highest filled level lies 0.25 eV below the valence-band top, and the hole gains up to 0.21 eV by exchange with itself."]}, "run_times": {"this_property": ["Our DFT code, r²SCAN DFPT permittivity and Born charges with their ground state (8 atoms, 120 k-points, 7×7×7 k-mesh for the density and further k-points of its own for the field's response): 8.1 min on 4 vCPUs (AMD EPYC).", "Our DFT code, RPA@r²SCAN dielectric matrix at one q-point with its ground state (8 atoms, 4 k-points, 861 empty bands, 150 eV screening cutoff): 16 s on 16 vCPUs (AMD EPYC).", "Our DFT code, DD-RSH-CAM single point (8 atoms, 75 k-points): 1.7 min on 16 vCPUs (AMD EPYC).", "Our DFT code, DD-RSH-CAM's screened stand-in single point with band energies (8 atoms, 75 k-points, bands at 2 k-points): 2.2 min on 16 vCPUs (AMD EPYC).", "Our DFT code, r²SCAN single point, 2 runs (8 atoms): 11 s (48 k-points) and 19 s (200 k-points) on 4 vCPUs.", "Our DFT code, r²SCAN single point with band energies, 3 runs (8 atoms): from 8 s (120 k-points, bands at 5 k-points) to 81 s (120 k-points, bands at 194 k-points) on 4 vCPUs, summing to 1.7 min.", "Our DFT code, HSE06 single point with band energies (8 atoms, 75 k-points, bands at 2 k-points): 1.7 min on 16 vCPUs (AMD EPYC).", "Our DFT code, r²SCAN DFPT Γ-point phonons, permittivity and Born charges with their ground state (8 atoms, 120 k-points, 7×7×7 k-mesh for the density and further k-points of its own for the field's response): 2.9 min on 16 vCPUs (AMD EPYC).", "pydefect, finite-size charge corrections, 9 runs: 2 to 3 s each on 4 vCPUs, summing to 20 s.", "Its runs, timed or not, include those on the perfect crystal, and the semilocal search for the defect's structures."]}}